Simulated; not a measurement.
{"material": "amorphous Ge₂₄Se₂₉Te₂₇S₂₀", "family": "selector and phase-change alloys", "design": {"base": "Ge", "second": "Te", "second_percent": 27, "third": "S", "third_percent": 20, "fourth": "Se", "fourth_percent": 29}, "nominal_atomic_percent": {"Ge": 24.0, "S": 20.0, "Se": 29.0, "Te": 27.0}, "method": "One cell of this glass, which learned potentials quenched from the melt and DFT then relaxed. One cell's values scatter about the glass's. The melts were cooled under a load, which was chosen to bring six trial glasses near their measured densities. So fast a quench leaves more disorder than a real glass has, and the composition may really crystallise or unmix. VASP then calculated the cells in r²SCAN+rVV10 at one k-point, without spin. A cell counts as relaxed if no force is over 0.15 eV/Å. A learned potential proposes how the ions follow a strain or a field, and directions in which it slides are pinned. That can leave one cell's modulus a fifth too high. The moduli are Voigt's averages, an upper bound. Neighbours are counted within 0.4 Å of the sum of their covalent radii but not across four-membered rings, and their means are over the atoms. The mean bond length averages each kind of bond's median. The formation energy is from the elements' crystals and molecules, whose runs had their own cutoff and k-meshes, with no correction. The electrons' responses are plain r²SCAN's. The spectrum is of independent electrons on a finer mesh, with the empty bands raised by HSE06's shift. Tauc's line is fitted where α is 100,000 to 400,000 per cm. The index is at 1550 nm, from that spectrum alone. The index leaves out the defects' absorption, below the Tauc gap or under 0.25 eV in r²SCAN. A nearly gapless cell's index can be a fifth from the others'.", "check_against_measurements": {"summary": "Against measurements on chalcogenide films and glasses, this method's mean error, and its root-mean-square error in a change, were: density 3% low and 4% (32 cases, and 1 with no value); Young's modulus 14% low and 20% (32 cases); index 7% high and 11% (18 cases); dielectric constant κ 4% high and 24% (8 cases, and 2 with no value); Tauc gap 22% low and 29% (27 cases). Over amorphous materials of all sorts, they were 1% high and 2% for 50 bond lengths, and 1% high and 13% for 53 coordination numbers. Between like materials the Tauc gap did no better than predicting no change. There were too few cases to judge dielectric constant κ. No formation energy or thermal conductivity was compared.", "properties": {"density": {"bar": "met", "least_change_taken_as_resolved": "10%"}, "Young's modulus": {"bar": "missed, with an error in a change of 20%, against a bar of 13% and 44% for predicting no change", "least_change_taken_as_resolved": "22%"}, "refractive index": {"bar": "missed, with an error in a change of 11%, against a bar of 3.5% and 22% for predicting no change", "least_change_taken_as_resolved": "13%"}, "mean bond length": {"bar": "missed, with an error in a change of 2.7% among films, against a bar of 2% and 22% for predicting no change", "least_change_taken_as_resolved": "4%"}, "mean coordination number": {"bar": "missed, with an error in a change of 13% (15% among films), against a bar of 10% and 69% for predicting no change", "least_change_taken_as_resolved": "17%"}}, "failed": {"Tauc gap, between like materials": "an error in a change of 29%, against a bar of 9% and 24% for predicting no change"}}, "atoms_in_the_cell": {"Ge": 24, "S": 20, "Se": 29, "Te": 27}, "density_g_per_cm3": 4.174, "youngs_modulus_gpa": 14.401, "mean_coordination": 2.48, "mean_bond_length_angstrom": 2.425, "formation_energy_ev_per_atom": -0.124, "bulk_modulus_gpa": 11.584, "shear_modulus_gpa": 5.57, "failures": [], "structure_from_the_learned_potential": {"cubic_cell_side_angstrom": 14.815, "positions_angstrom": {"Ge": [[5.229, 7.691, 2.654], [1.233, 2.853, 8.396], [10.5, 5.039, 13.363], [13.979, 12.131, 3.199], [13.171, 2.866, 13.858], [8.77, 0.171, 4.194], [14.097, 2.53, 10.59], [5.439, 2.092, 4.025], [4.26, 9.91, 4.437], [1.798, 12.305, 4.815], [3.559, 14.573, 13.621], [5.872, 2.281, 12.484], [12.771, 9.443, 10.187], [10.413, 1.131, 7.223], [13.366, 5.239, 4.892], [14.191, 7.73, 7.455], [11.164, 2.823, 4.106], [4.243, 1.708, 0.805], [4.017, 1.882, 6.576], [12.412, 5.061, 1.509], [10.248, 12.516, 2.136], [1.472, 9.075, 10.15], [4.447, 3.748, 9.509], [7.95, 2.343, 9.338]], "S": [[6.25, 9.498, 3.479], [3.596, 11.841, 3.562], [11.867, 6.342, 14.583], [8.377, 12.956, 3.336], [10.213, 1.757, 9.322], [4.77, 0.296, 5.176], [2.333, 12.846, 6.885], [3.77, 2.747, 2.68], [12.495, 8.306, 6.091], [10.939, 0.629, 3.739], [13.901, 3.457, 1.043], [10.866, 5.494, 11.232], [10.918, 2.898, 13.775], [2.56, 4.645, 8.71], [4.574, 3.935, 11.707], [13.344, 3.028, 4.511], [13.916, 3.502, 8.579], [5.005, 0.267, 11.97], [4.48, 9.893, 6.682], [2.493, 1.65, 14.243]], "Se": [[10.71, 14.347, 0.674], [1.658, 1.942, 6.271], [10.02, 3.278, 6.112], [8.204, 5.376, 13.819], [4.579, 1.446, 8.83], [14.15, 4.251, 12.214], [4.763, 14.22, 0.832], [14.654, 10.306, 11.375], [0.507, 14.02, 3.788], [11.725, 12.056, 3.953], [4.983, 7.877, 0.295], [6.384, 5.675, 3.135], [3.147, 7.928, 3.79], [13.17, 7.19, 9.54], [1.354, 1.422, 10.265], [3.636, 9.946, 10.562], [1.08, 9.332, 7.814], [12.001, 10.719, 8.336], [12.442, 0.93, 11.21], [5.225, 3.727, 5.7], [5.728, 5.457, 8.462], [8.113, 2.141, 11.806], [0.203, 10.536, 4.634], [10.36, 4.184, 2.361], [7.542, 1.816, 2.946], [8.377, 0.007, 6.529], [6.021, 2.983, 14.732], [13.535, 6.547, 2.918], [11.19, 9.316, 11.957]], "Te": [[7.978, 7.875, 7.011], [8.111, 5.162, 9.325], [8.0, 13.668, 12.408], [12.646, 14.546, 7.087], [8.0, 11.67, 8.014], [3.114, 6.072, 0.156], [6.78, 10.779, 0.604], [4.765, 12.221, 7.113], [1.224, 7.598, 13.766], [13.878, 0.446, 13.286], [12.406, 13.098, 9.382], [0.664, 5.847, 6.199], [6.814, 11.147, 12.701], [9.577, 7.647, 10.724], [2.017, 12.72, 12.791], [14.24, 11.821, 0.667], [7.292, 9.485, 9.487], [10.578, 13.175, 13.227], [8.891, 10.134, 5.633], [9.605, 8.321, 3.162], [1.883, 6.738, 11.216], [8.005, 7.819, 13.114], [11.381, 6.127, 6.375], [8.49, 6.194, 4.603], [9.782, 10.352, 0.737], [12.681, 9.618, 0.541], [3.299, 12.44, 10.335]]}}, "structure_relaxed_by_dft": {"cubic_cell_side_angstrom": 14.783, "positions_angstrom": {"Ge": [[5.047, 7.53, 2.259], [1.281, 2.947, 8.442], [10.338, 5.066, 13.464], [13.94, 12.133, 3.112], [13.059, 2.939, 13.908], [8.753, 0.117, 4.2], [14.1, 2.609, 10.661], [5.447, 2.023, 3.999], [4.286, 9.77, 4.207], [1.844, 12.234, 4.622], [3.55, 14.582, 13.503], [5.904, 2.295, 12.455], [12.804, 9.501, 10.124], [10.433, 1.151, 7.226], [13.344, 5.241, 4.916], [14.263, 7.744, 7.466], [11.074, 2.852, 4.162], [4.275, 1.685, 0.777], [4.04, 1.879, 6.597], [12.294, 5.1, 1.595], [10.216, 12.367, 2.188], [1.561, 9.073, 10.175], [4.517, 3.828, 9.487], [7.994, 2.402, 9.346]], "S": [[6.177, 9.332, 3.061], [3.666, 11.752, 3.399], [11.742, 6.374, 14.637], [8.33, 12.851, 3.385], [10.198, 1.639, 9.36], [4.733, 0.259, 5.199], [2.315, 12.634, 6.757], [3.749, 2.659, 2.679], [12.541, 8.315, 6.13], [10.907, 0.651, 3.751], [13.797, 3.513, 1.135], [10.884, 5.562, 11.338], [10.799, 2.914, 13.821], [2.652, 4.73, 8.641], [4.66, 4.001, 11.689], [13.278, 3.029, 4.541], [13.942, 3.614, 8.649], [5.068, 0.282, 11.902], [4.584, 9.724, 6.439], [2.534, 1.71, 14.161]], "Se": [[10.674, 14.199, 0.709], [1.68, 1.93, 6.342], [9.988, 3.328, 6.194], [8.064, 5.534, 13.836], [4.609, 1.495, 8.857], [14.047, 4.352, 12.282], [4.761, 14.147, 0.738], [14.68, 10.348, 11.349], [0.597, 13.997, 3.621], [11.738, 12.062, 4.013], [4.608, 7.373, 14.716], [6.464, 5.633, 2.511], [3.086, 7.811, 3.585], [13.16, 7.223, 9.52], [1.447, 1.587, 10.369], [3.694, 10.011, 10.625], [1.216, 9.305, 7.824], [12.102, 10.76, 8.23], [12.516, 0.925, 11.266], [5.332, 3.667, 5.685], [5.832, 5.488, 8.406], [8.143, 2.17, 11.8], [0.243, 10.476, 4.447], [10.241, 4.307, 2.509], [7.511, 1.705, 2.882], [8.382, 0.02, 6.545], [6.044, 3.001, 14.711], [13.447, 6.605, 2.971], [11.254, 9.437, 11.924]], "Te": [[8.588, 7.948, 7.282], [8.146, 5.244, 9.468], [8.234, 13.535, 12.331], [12.738, 14.617, 7.083], [7.959, 11.819, 8.0], [2.518, 5.895, 0.218], [6.545, 10.465, 0.274], [4.705, 12.059, 6.979], [0.845, 7.619, 13.723], [13.933, 0.574, 13.371], [12.514, 13.111, 9.319], [0.716, 5.847, 6.179], [6.895, 11.1, 12.387], [9.688, 7.649, 10.841], [1.921, 12.814, 12.62], [14.006, 11.735, 0.569], [7.332, 9.487, 9.277], [10.762, 13.043, 13.233], [9.003, 10.138, 5.67], [9.448, 7.876, 3.878], [1.802, 6.727, 11.264], [7.957, 8.084, 13.313], [11.451, 6.15, 6.476], [7.447, 6.189, 4.792], [9.723, 10.154, 0.861], [12.556, 9.484, 0.899], [3.205, 12.454, 10.194]]}}, "run_times": ["melt and quench on a learned NEP in LAMMPS, and an anneal on PET-MAD-S 1.6, 6 runs (100 atoms): 1,181 to 1,398 s each on 4 vCPUs (AMD EPYC).", "r²SCAN+rVV10 relaxation in VASP, 6 runs (100 atoms): 699 to 1,874 s each on 16 vCPUs (AMD EPYC, Intel Xeon).", "r²SCAN response to a field in VASP, 3 runs (100 atoms): 1,752 to 4,318 s each on 16 vCPUs (AMD EPYC, Intel Xeon).", "r²SCAN+rVV10 force constants in VASP, 3 runs (100 atoms): 894 to 2,289 s each on 16 vCPUs (AMD EPYC).", "r²SCAN+rVV10 elastic constants in VASP, 6 runs (100 atoms): 812 to 1,559 s each on 16 vCPUs (AMD EPYC, Intel Xeon).", "HSE06 levels in VASP, 4 runs (100 atoms): 222 to 351 s each on 16 vCPUs (AMD EPYC, Intel Xeon).", "r²SCAN optical spectrum in VASP, 4 runs (100 atoms): 404 to 1,103 s each on 16 vCPUs (AMD EPYC, Intel Xeon).", "r²SCAN response to a field in VASP, with no result: 17,619 s on 16 vCPUs (AMD EPYC)."]}